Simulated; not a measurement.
{"formula": "BaRhTaO6", "space_group": "P312", "property": "refractive index and optical absorption", "method": {"name": "r²SCAN by independent particles, moved to HSE06's gap, without excitons, local fields, phonons or spin–orbit coupling", "program": "dft", "known_error": "We have no test on magnets, and in our tests on 54 other crystals with direct gaps over 1.2 eV, it missed the refractive index measured below the gap by 3% on average."}, "notes": ["Spin–orbit coupling, which is left out, may change the gap and this spectrum.", "The onsets share the error of HSE06's gap. In our one test on a magnet of a 4d or 5d metal HSE06's gap was about 2 eV wider than the measured one, and in 44 magnetic insulators of 3d metals it missed by 0.7 eV on average.", "The remaining notes are on the crystal's structure and ground state.", "The magnetic orders were compared without spin–orbit coupling, which is strong on Rh, and can change which is lowest.", "r²SCAN can choose the wrong magnetic order, or give one to a crystal that really has none."], "caution": "Some of these results are doubtful; see the notes after them.", "structure": {"cell": {"a": 5.274, "c": 5.751}, "sites": [["Ba", "1a", 0, 0, 0], ["Rh", "1d", "1/3", "2/3", 0.5], ["Ta", "1f", "2/3", "1/3", 0.5], ["O", "6l", 0.004, 0.3867, 0.3089]], "relaxed_in": "r²SCAN", "starting_structure": "a calculated one from the Alexandria database"}, "values": {"refractive_index_at_long_wavelengths": 2.68, "electronic_permittivity": 7.33, "refractive_index_at_589_nm": 1.41, "refractive_index_at_589_nm_by_polarisation": {"across c": 0.91, "along c": 2.54}, "birefringence_at_long_wavelengths": 0.948, "birefringence_at_589_nm": 2.073, "abbe_number": null, "onset_of_direct_absorption_at_1_per_μm_eV": 1.4, "onset_above_band_gap_eV": 0.04, "onset_of_direct_absorption_at_10_per_μm_eV": 1.41, "direct_absorption_at_589_nm_per_μm": 6.1, "efficiency_of_an_ideal_solar_cell_0.5_μm_thick_by_direct_absorption_percent": 32.0}, "ground_state": {"method": "r²SCAN", "program": "dft", "energy_above_hull_meV_per_atom": 119, "magnetic_order": "antiferromagnetic"}, "notes_on_the_results": {"notes": ["Every transition is moved up by 1.18 eV, which makes the least direct gap 1.40 eV, as in HSE06. The band gap in HSE06 is 1.36 eV, and without phonons nothing is absorbed between the two.", "The transition across r²SCAN's least direct gap is weak: its Kane energy 2|p|²/m is 0.03 eV, as a mean over polarisations (0.05 across c and 0.00 along c). No transition at that point up to 3.0 eV higher has a mean Kane energy of 1 eV. But absorption is strong just above that gap, so the transition across the least direct gap doesn't describe the edge.", "Some polarisation reaches 1 per μm at 1.40 eV, and at 1.82 eV all of them do, a spread of 0.41 eV. By axis, it is first reached at 1.40 eV across c and 1.82 eV along c.", "Up to 8 eV, the mean ε₂, smoothed by 0.1 eV, has peaks of 15 at 1.6 eV, 4.1 at 3.2 eV, 1.7 at 4.5 eV and 6.5 at 6.0 eV.", "Light of 589 nm lies above the direct gap, so the index there is the real part of a complex one, which we haven't tested and which can change fast with the wavelength. The mean index rises by 0.9666 from 656 to 486 nm, for an Abbe number of 0.5, which doesn't count, since the crystal absorbs at or near those wavelengths.", "The mean indices, the absorption, its onsets and the efficiency are from n and k averaged over the three principal polarisations, whose permittivities are the eigenvalues of the complex tensor. The electronic permittivity is the mean of those eigenvalues in the static limit, and so needn't be the mean index squared. At 589 nm the three polarisations have indices of 0.47, 1.22 and 2.54, and coefficients 4πk/λ of 8.2, 4.5 and 5.6 per μm. The calculated state has less symmetry than the space group, so the principal polarisations aren't those that the space group singles out, and this spectrum is that of one domain. A figure across c is from ε averaged over that plane. The onsets that are given for single polarisations are for linear ones, which needn't be these. Where the polarisations differ much, a real film or powder can be far from their mean, depending on its grains' size and orientation. Strong transitions at lower photon energies push at least one polarisation's ε₁ near or below zero there. Local fields and those transitions' lifetimes would move and weaken that resonance, so the values at this wavelength are only rough.", "Sunlight (AM1.5G) offers 34.2 mA/cm² above the band gap of 1.36 eV, of which a film 500 nm thick on a mirror, with no reflection at its front, absorbs 32.6. With only the radiative loss of a perfect absorber with that gap, a film's efficiency would be 32.0%. That is as uncertain as the absorption near the edge.", "The shift exceeds the gap that it corrects, so the strength of the absorption near the edge is uncertain. Where that absorption is strong, the index is uncertain too, even at long wavelengths. In a magnet one shift for all transitions is crude, and those within an ion's own shell, which colour many such crystals, are missing. Its magnetic order, with its orbitals, has less symmetry than the given structure, and so adds to any difference between polarisations. Domains, or warmth, would average that part out.", "The order of its spins splits polarisations that the given structure makes alike, so the spread of the onsets is unsure, and the birefringence may owe something to that order.", "HSE06 can hold up moments and open a false gap in a compound of a 4d or 5d metal that is really a metal, as many ruthenates and molybdates are.", "The remaining notes are on the crystal's structure and ground state.", "A distortion to a lower symmetry strains the crystal by up to 1.2% and shifts atoms by up to 0.02 Å, which is averaged out in the structure that is given.", "Without a U, the gap in r²SCAN of a compound with moments on an open d shell can be several times too narrow."]}, "run_times": {"this_property": ["HSE06 single point with band energies (18 atoms, 30 k-points, bands at 9 k-points, spin-polarised): 87 s on 16 vCPUs (AMD EPYC).", "r²SCAN single point with independent-particle optics (18 atoms, 147 k-points, 164 bands, k·p interpolation between the k-points, spin-polarised): 2.0 min on 16 vCPUs (AMD EPYC).", "r²SCAN single point with independent-particle optics (18 atoms, 147 k-points, 1 k-point for the optics, 52 empty bands, spin-polarised): 44 s on 16 vCPUs (AMD EPYC).", "Together these used 67 vCPU-minutes."]}}